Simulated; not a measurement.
{"material": "amorphous In₀.₆Si₀.₄O₁.₄₆N₀.₁₆ on 4H-SiC", "family": "amorphous insulators on GaN and silicon carbide", "design": {"channel": "4H-SiC", "host": "In", "guest": "Si", "share": 0.4, "nitrogen": 0.1}, "what": "one periodic stack of amorphous In₀.₆Si₀.₄O₁.₄₆N₀.₁₆ and 4H-SiC(0001), with two interfaces", "formula": "In26C120H24N8O73Si137", "method": "Quenched from the melt with the learned potential PET-MAD, and partly relaxed in r²SCAN with the channel's inner planes held. The barriers use this stack's line-up, HSE06 edges for the channel, and dielectric-dependent PBE0 edges for the vibrating glass. The channel is two mirrored halves, whose backs are capped with hydrogen and face each other across a gap.", "check_against_measurements": {"summary": "Barriers for holes were compared with 18 photoemission values from three groups, mostly of simple oxides on GaN. A change of insulator within one group's values was 0.63 eV off, against 1.03 eV for predicting no change, but among the metal oxides alone it was hardly better than predicting no change. Barriers for electrons failed the same check (1.6 eV off, no better than no change), and oxynitrides, the interface's own dipole and the other properties are unchecked.", "properties": {"barrier for holes": {"bar": "missed, with an error in a change of 0.63 eV, where 0.5 was allowed and predicting no change gives 1.03", "least_change_taken_as_resolved": "0.65 eV"}}, "failed": {"barrier for electrons": "an error in a change of 1.63 eV, against a bar of 0.50 and 1.60 for predicting no change"}}, "caveats": ["By our own rule, a cell is partly crystallised if its cations' strongest Bragg peak is over half a perfect crystal's. Glassy ones have 0.15 to 0.4 of it, and some lie between.", "The hybrid's gaps of these glasses can miss those of real films by about 2 eV either way. Silica's is 9.9 eV against a measured 8.9 (Afanas'ev and Stesmans, 2000), and MgO's barriers on GaN are 2.3 eV for holes and 0.1 for electrons, against a measured 1.2 and 2.8 (Supardan and colleagues, 2019)."], "caution": "Some of these results are doubtful; see the notes after them.", "quench_ps": 13.8, "partly_crystallised": false, "strongest_bragg_peak_of_the_cations": 0.296, "barriers_ev": {"electrons": -1.612, "holes": 2.281}, "r2scan_gap_at_one_k_point_ev": 1.023, "largest_force_left_ev_angstrom": 0.291, "structure_from_learned_potential": {"lattice_angstrom": [[9.228, 5.328, 0.0], [-9.228, 5.328, 0.0], [0.0, 0.0, 46.13]], "sites_fractional": [["Si", 0.0016, 0.5016, 0.5944], ["Si", 0.1687, 0.8336, 0.5936], ["Si", 0.0015, 0.0018, 0.5955], ["Si", 0.1649, 0.3336, 0.5955], ["Si", 0.3361, 0.6759, 0.5931], ["Si", 0.3351, 0.1698, 0.5956], ["Si", 0.5003, 0.5024, 0.5938], ["Si", 0.6679, 0.8346, 0.5933], ["Si", 0.5, 0.0035, 0.5953], ["Si", 0.6683, 0.338, 0.594], ["Si", 0.8361, 0.6728, 0.5932], ["Si", 0.8316, 0.165, 0.5948], ["C", 0.1663, 0.6672, 0.5797], ["C", 0.3344, 0.0021, 0.5809], ["C", 0.1672, 0.1677, 0.5813], ["C", 0.3331, 0.5036, 0.5812], ["C", 0.503, 0.8397, 0.5801], ["C", 0.5013, 0.3359, 0.5806], ["C", 0.6673, 0.6675, 0.5797], ["C", 0.836, 0.002, 0.5807], ["C", 0.6669, 0.1696, 0.5815], ["C", 0.8352, 0.5036, 0.5807], ["C", 0.003, 0.8374, 0.5807], ["C", 0.9977, 0.3329, 0.581], ["Si", 0.1664, 0.6664, 0.5393], ["Si", 0.3336, 0.0004, 0.54], ["Si", 0.1666, 0.1665, 0.5403], ["Si", 0.333, 0.5003, 0.54], ["Si", 0.5004, 0.8347, 0.5395], ["Si", 0.5, 0.3336, 0.5397], ["Si", 0.6665, 0.6665, 0.5393], ["Si", 0.8344, 0.0007, 0.5398], ["Si", 0.6665, 0.1669, 0.54], ["Si", 0.8335, 0.5005, 0.5396], ["Si", 0.0007, 0.8346, 0.5397], ["Si", 0.9995, 0.333, 0.54], ["C", 0.1667, 0.5, 0.526], ["C", 0.3333, 0.8333, 0.526], ["C", 0.1667, 1.0, 0.526], ["C", 0.3333, 0.3333, 0.526], ["C", 0.5, 0.6667, 0.526], ["C", 0.5, 0.1667, 0.526], ["C", 0.6667, 0.5, 0.526], ["C", 0.8333, 0.8333, 0.526], ["C", 0.6667, 1.0, 0.526], ["C", 0.8333, 0.3333, 0.526], ["C", 0.0, 0.6667, 0.526], ["C", 0.0, 0.1667, 0.526], ["Si", 0.1667, 0.5, 0.4849], ["Si", 0.3333, 0.8333, 0.4849], ["Si", 0.1667, 1.0, 0.4849], ["Si", 0.3333, 0.3333, 0.4849], ["Si", 0.5, 0.6667, 0.4849], ["Si", 0.5, 0.1667, 0.4849], ["Si", 0.6667, 0.5, 0.4849], ["Si", 0.8333, 0.8333, 0.4849], ["Si", 0.6667, 1.0, 0.4849], ["Si", 0.8333, 0.3333, 0.4849], ["Si", 0.0, 0.6667, 0.4849], ["Si", 0.0, 0.1667, 0.4849], ["C", 0.1667, 0.6667, 0.4712], ["C", 0.3333, 0.0, 0.4712], ["C", 0.1667, 0.1667, 0.4712], ["C", 0.3333, 0.5, 0.4712], ["C", 0.5, 0.8333, 0.4712], ["C", 0.5, 0.3333, 0.4712], ["C", 0.6667, 0.6667, 0.4712], ["C", 0.8333, 0.0, 0.4712], ["C", 0.6667, 0.1667, 0.4712], ["C", 0.8333, 0.5, 0.4712], ["C", 0.0, 0.8333, 0.4712], ["C", 0.0, 0.3333, 0.4712], ["Si", 0.1667, 0.6667, 0.4303], ["Si", 0.3333, 0.0, 0.4303], ["Si", 0.1667, 0.1667, 0.4303], ["Si", 0.3333, 0.5, 0.4303], ["Si", 0.5, 0.8333, 0.4303], ["Si", 0.5, 0.3333, 0.4303], ["Si", 0.6667, 0.6667, 0.4303], ["Si", 0.8333, 0.0, 0.4303], ["Si", 0.6667, 0.1667, 0.4303], ["Si", 0.8333, 0.5, 0.4303], ["Si", 0.0, 0.8333, 0.4303], ["Si", 0.0, 0.3333, 0.4303], ["C", 1.0, 0.5, 0.4168], ["C", 0.1667, 0.8333, 0.4168], ["C", 0.0, 0.0, 0.4168], ["C", 0.1667, 0.3333, 0.4168], ["C", 0.3333, 0.6667, 0.4168], ["C", 0.3333, 0.1667, 0.4168], ["C", 0.5, 0.5, 0.4168], ["C", 0.6667, 0.8333, 0.4168], ["C", 0.5, 1.0, 0.4168], ["C", 0.6667, 0.3333, 0.4168], ["C", 0.8333, 0.6667, 0.4168], ["C", 0.8333, 0.1667, 0.4168], ["Si", 1.0, 0.5, 0.3757], ["Si", 0.1667, 0.8333, 0.3757], ["Si", 0.0, 0.0, 0.3757], ["Si", 0.1667, 0.3333, 0.3757], ["Si", 0.3333, 0.6667, 0.3757], ["Si", 0.3333, 0.1667, 0.3757], ["Si", 0.5, 0.5, 0.3757], ["Si", 0.6667, 0.8333, 0.3757], ["Si", 0.5, 1.0, 0.3757], ["Si", 0.6667, 0.3333, 0.3757], ["Si", 0.8333, 0.6667, 0.3757], ["Si", 0.8333, 0.1667, 0.3757], ["C", 0.1667, 0.6667, 0.3621], ["C", 0.3333, 0.0, 0.3621], ["C", 0.1667, 0.1667, 0.3621], ["C", 0.3333, 0.5, 0.3621], ["C", 0.5, 0.8333, 0.3621], ["C", 0.5, 0.3333, 0.3621], ["C", 0.6667, 0.6667, 0.3621], ["C", 0.8333, 0.0, 0.3621], ["C", 0.6667, 0.1667, 0.3621], ["C", 0.8333, 0.5, 0.3621], ["C", 0.0, 0.8333, 0.3621], ["C", 0.0, 0.3333, 0.3621], ["H", 0.1667, 0.6667, 0.3389], ["H", 0.3333, 0.0, 0.3389], ["H", 0.1667, 0.1667, 0.3389], ["H", 0.3333, 0.5, 0.3389], ["H", 0.5, 0.8333, 0.3389], ["H", 0.5, 0.3333, 0.3389], ["H", 0.6667, 0.6667, 0.3389], ["H", 0.8333, 0.0, 0.3389], ["H", 0.6667, 0.1667, 0.3389], ["H", 0.8333, 0.5, 0.3389], ["H", 0.0, 0.8333, 0.3389], ["H", 0.0, 0.3333, 0.3389], ["Si", 0.9979, 0.5012, 0.999], ["Si", 0.1704, 0.8378, 0.9972], ["Si", 0.9985, 0.0034, 0.0005], ["Si", 0.1634, 0.334, 0.0012], ["Si", 0.3348, 0.6712, 0.9999], ["Si", 0.3246, 0.1664, 0.0008], ["Si", 0.4976, 0.4993, 0.0009], ["Si", 0.6661, 0.8336, 0.9991], ["Si", 0.5001, 0.0019, 0.0009], ["Si", 0.6644, 0.3381, 0.0001], ["Si", 0.8374, 0.6692, 1.0], ["Si", 0.8302, 0.1717, 0.999], ["C", 0.1664, 0.6699, 0.0124], ["C", 0.3324, 0.0023, 0.0127], ["C", 0.1629, 0.1682, 0.0154], ["C", 0.332, 0.5025, 0.0132], ["C", 0.5015, 0.8358, 0.0143], ["C", 0.4954, 0.3319, 0.0139], ["C", 0.6676, 0.6675, 0.0131], ["C", 0.8311, 0.0021, 0.0128], ["C", 0.6639, 0.1705, 0.0135], ["C", 0.8323, 0.5011, 0.0139], ["C", 0.0038, 0.8376, 0.0128], ["C", 0.9985, 0.3359, 0.0136], ["Si", 0.1664, 0.6675, 0.0538], ["Si", 0.3327, 0.9999, 0.0543], ["Si", 0.1658, 0.1667, 0.0553], ["Si", 0.333, 0.5006, 0.0545], ["Si", 0.5006, 0.8338, 0.0547], ["Si", 0.4993, 0.3328, 0.0547], ["Si", 0.6671, 0.6671, 0.0543], ["Si", 0.8328, 0.0004, 0.054], ["Si", 0.6663, 0.1675, 0.0544], ["Si", 0.8332, 0.5, 0.0545], ["Si", 0.0012, 0.8341, 0.0541], ["Si", 0.9995, 0.3337, 0.0544], ["C", 0.1667, 0.5, 0.0681], ["C", 0.3333, 0.8333, 0.0681], ["C", 0.1667, 1.0, 0.0681], ["C", 0.3333, 0.3333, 0.0681], ["C", 0.5, 0.6667, 0.0681], ["C", 0.5, 0.1667, 0.0681], ["C", 0.6667, 0.5, 0.0681], ["C", 0.8333, 0.8333, 0.0681], ["C", 0.6667, 1.0, 0.0681], ["C", 0.8333, 0.3333, 0.0681], ["C", 0.0, 0.6667, 0.0681], ["C", 0.0, 0.1667, 0.0681], ["Si", 0.1667, 0.5, 0.1092], ["Si", 0.3333, 0.8333, 0.1092], ["Si", 0.1667, 1.0, 0.1092], ["Si", 0.3333, 0.3333, 0.1092], ["Si", 0.5, 0.6667, 0.1092], ["Si", 0.5, 0.1667, 0.1092], ["Si", 0.6667, 0.5, 0.1092], ["Si", 0.8333, 0.8333, 0.1092], ["Si", 0.6667, 1.0, 0.1092], ["Si", 0.8333, 0.3333, 0.1092], ["Si", 0.0, 0.6667, 0.1092], ["Si", 0.0, 0.1667, 0.1092], ["C", 0.1667, 0.6667, 0.1228], ["C", 0.3333, 0.0, 0.1228], ["C", 0.1667, 0.1667, 0.1228], ["C", 0.3333, 0.5, 0.1228], ["C", 0.5, 0.8333, 0.1228], ["C", 0.5, 0.3333, 0.1228], ["C", 0.6667, 0.6667, 0.1228], ["C", 0.8333, 0.0, 0.1228], ["C", 0.6667, 0.1667, 0.1228], ["C", 0.8333, 0.5, 0.1228], ["C", 0.0, 0.8333, 0.1228], ["C", 0.0, 0.3333, 0.1228], ["Si", 0.1667, 0.6667, 0.1638], ["Si", 0.3333, 0.0, 0.1638], ["Si", 0.1667, 0.1667, 0.1638], ["Si", 0.3333, 0.5, 0.1638], ["Si", 0.5, 0.8333, 0.1638], ["Si", 0.5, 0.3333, 0.1638], ["Si", 0.6667, 0.6667, 0.1638], ["Si", 0.8333, 0.0, 0.1638], ["Si", 0.6667, 0.1667, 0.1638], ["Si", 0.8333, 0.5, 0.1638], ["Si", 0.0, 0.8333, 0.1638], ["Si", 0.0, 0.3333, 0.1638], ["C", 1.0, 0.5, 0.1773], ["C", 0.1667, 0.8333, 0.1773], ["C", 0.0, 0.0, 0.1773], ["C", 0.1667, 0.3333, 0.1773], ["C", 0.3333, 0.6667, 0.1773], ["C", 0.3333, 0.1667, 0.1773], ["C", 0.5, 0.5, 0.1773], ["C", 0.6667, 0.8333, 0.1773], ["C", 0.5, 1.0, 0.1773], ["C", 0.6667, 0.3333, 0.1773], ["C", 0.8333, 0.6667, 0.1773], ["C", 0.8333, 0.1667, 0.1773], ["Si", 1.0, 0.5, 0.2183], ["Si", 0.1667, 0.8333, 0.2183], ["Si", 0.0, 0.0, 0.2183], ["Si", 0.1667, 0.3333, 0.2183], ["Si", 0.3333, 0.6667, 0.2183], ["Si", 0.3333, 0.1667, 0.2183], ["Si", 0.5, 0.5, 0.2183], ["Si", 0.6667, 0.8333, 0.2183], ["Si", 0.5, 1.0, 0.2183], ["Si", 0.6667, 0.3333, 0.2183], ["Si", 0.8333, 0.6667, 0.2183], ["Si", 0.8333, 0.1667, 0.2183], ["C", 0.1667, 0.6667, 0.232], ["C", 0.3333, 0.0, 0.232], ["C", 0.1667, 0.1667, 0.232], ["C", 0.3333, 0.5, 0.232], ["C", 0.5, 0.8333, 0.232], ["C", 0.5, 0.3333, 0.232], ["C", 0.6667, 0.6667, 0.232], ["C", 0.8333, 0.0, 0.232], ["C", 0.6667, 0.1667, 0.232], ["C", 0.8333, 0.5, 0.232], ["C", 0.0, 0.8333, 0.232], ["C", 0.0, 0.3333, 0.232], ["H", 0.1667, 0.6667, 0.2552], ["H", 0.3333, 0.0, 0.2552], ["H", 0.1667, 0.1667, 0.2552], ["H", 0.3333, 0.5, 0.2552], ["H", 0.5, 0.8333, 0.2552], ["H", 0.5, 0.3333, 0.2552], ["H", 0.6667, 0.6667, 0.2552], ["H", 0.8333, 0.0, 0.2552], ["H", 0.6667, 0.1667, 0.2552], ["H", 0.8333, 0.5, 0.2552], ["H", 0.0, 0.8333, 0.2552], ["H", 0.0, 0.3333, 0.2552], ["O", 0.1305, 0.1635, 0.688], ["N", 0.6494, 0.8271, 0.9617], ["O", 0.3748, 0.42, 0.69], ["O", 0.0019, 0.5043, 0.6297], ["Si", 0.1743, 0.7774, 0.8625], ["O", 0.4277, 0.3501, 0.792], ["Si", 0.0, 0.5012, 0.6648], ["In", 0.6667, 0.8531, 0.6688], ["O", 0.7227, 0.5122, 0.7884], ["O", 0.1398, 0.6108, 0.8576], ["O", 0.6854, 0.321, 0.8971], ["O", 0.6694, 0.823, 0.6275], ["O", 0.2854, 0.5446, 0.8946], ["O", 0.4844, 0.6991, 0.839], ["Si", 0.5176, 0.2795, 0.8929], ["O", 0.3443, 0.186, 0.7249], ["In", 0.1951, 0.264, 0.7291], ["Si", 0.5014, 0.5821, 0.7001], ["O", 0.9068, 0.8996, 0.7998], ["O", 0.168, 0.5867, 0.6773], ["O", 0.4546, 0.2769, 0.9253], ["O", 0.8509, 0.9895, 0.6909], ["O", 0.2023, 0.8135, 0.8968], ["In", 0.9244, 0.0816, 0.7803], ["Si", 0.8536, 0.5058, 0.8065], ["O", 0.5439, 0.1548, 0.7463], ["O", 0.6529, 0.5393, 0.9201], ["Si", 0.0153, 0.1675, 0.8934], ["In", 0.34, 0.8494, 0.6603], ["Si", 0.588, 0.7474, 0.7539], ["O", 0.7534, 0.8236, 0.739], ["O", 0.3415, 0.6958, 0.6284], ["O", 0.1149, 0.4034, 0.7302], ["In", 0.3285, 0.201, 0.6724], ["O", 0.3503, 0.1731, 0.6301], ["O", 0.4942, 0.4812, 0.9657], ["In", 0.2219, 0.9541, 0.7233], ["O", 0.1442, 0.1829, 0.9167], ["O", 0.9263, 0.5992, 0.6749], ["In", 0.676, 0.5185, 0.6535], ["Si", 0.9284, 0.8528, 0.8745], ["O", 0.8165, 0.1807, 0.965], ["N", 0.4589, 0.6309, 0.7313], ["O", 0.5965, 0.0003, 0.683], ["O", 0.1849, 0.8458, 0.9609], ["O", 0.8648, 0.3732, 0.7892], ["O", 0.9773, 0.8383, 0.7085], ["O", 0.1603, 0.3141, 0.9658], ["In", 0.3594, 0.6161, 0.8022], ["N", 0.0118, 0.6615, 0.7996], ["O", 0.2265, 0.1235, 0.8203], ["O", 0.7583, 0.0339, 0.8106], ["O", 0.1678, 0.8218, 0.629], ["Si", 0.5692, 0.483, 0.7771], ["O", 0.9948, 0.0285, 0.8741], ["In", 0.4003, 0.1062, 0.8391], ["O", 0.4815, 0.8648, 0.9175], ["Si", 0.1213, 0.4919, 0.8838], ["Si", 0.8973, 0.9304, 0.7192], ["N", 0.9895, 0.4982, 0.9052], ["O", 0.6761, 0.3477, 0.6304], ["O", 0.3422, 0.8467, 0.7127], ["Si", 0.265, 0.279, 0.805], ["O", 0.2894, 0.1569, 0.9654], ["O", 0.2739, 0.4096, 0.8256], ["O", 0.8725, 0.1351, 0.9102], ["In", 0.6763, 0.1501, 0.7893], ["O", 0.9031, 0.3332, 0.6764], ["Si", 0.5526, 0.2874, 0.7259], ["O", 0.149, 0.2499, 0.7793], ["O", 0.8178, 0.1493, 0.6307], ["N", 0.1597, 0.3308, 0.6319], ["N", 0.9156, 0.7634, 0.9061], ["O", 0.4194, 0.1064, 0.8848], ["O", 0.2403, 0.6528, 0.7717], ["O", 0.18, 0.8733, 0.7654], ["O", 0.4605, 0.6832, 0.6775], ["O", 0.7456, 0.3891, 0.7249], ["O", 0.5026, 0.01, 0.6312], ["In", 0.0821, 0.8831, 0.8091], ["O", 0.8524, 0.6763, 0.965], ["In", 0.7015, 0.817, 0.8212], ["Si", 0.5694, 0.4169, 0.9443], ["O", 0.5478, 0.2673, 0.6885], ["In", 0.257, 0.6245, 0.7225], ["In", 0.6774, 0.1924, 0.6587], ["O", 0.8161, 0.4847, 0.8401], ["In", 0.3132, 0.5122, 0.6509], ["N", 0.676, 0.6334, 0.6904], ["In", 0.4056, 0.5113, 0.8647], ["In", 0.9956, 0.1783, 0.6579], ["In", 0.3643, 0.9694, 0.9223], ["In", 0.5687, 0.9943, 0.7272], ["O", 0.7716, 0.7695, 0.8593], ["O", 0.4998, 0.503, 0.6295], ["O", 0.2805, 0.8813, 0.8369], ["Si", 0.1524, 0.1706, 0.9512], ["O", 0.8419, 0.6839, 0.6289], ["O", 0.5523, 0.4293, 0.7428], ["O", 0.7987, 0.1427, 0.7516], ["O", 0.9978, 0.9959, 0.6319], ["O", 0.027, 0.6135, 0.7393], ["O", 0.9913, 0.5018, 0.964], ["Si", 0.5013, 0.834, 0.9503], ["In", 0.8218, 0.5356, 0.8822], ["In", 0.7623, 0.7612, 0.9347], ["O", 0.5581, 0.8769, 0.7635], ["O", 0.3563, 0.6934, 0.9646], ["In", 0.0199, 0.8374, 0.6565], ["O", 0.4844, 0.369, 0.8685], ["N", 0.5708, 0.6464, 0.7843], ["In", 0.8348, 0.6077, 0.7158], ["O", 0.6563, 0.3545, 0.9642], ["O", 0.5726, 0.2103, 0.8157], ["O", 0.0383, 0.8133, 0.8551], ["O", 0.0686, 0.3191, 0.8749], ["O", 0.013, 0.0516, 0.7408], ["In", 0.9132, 0.3669, 0.7434], ["Si", 0.1113, 0.6958, 0.7701], ["In", 0.8607, 0.3059, 0.9293], ["O", 0.0116, 0.0232, 0.9646], ["O", 0.4947, 0.9804, 0.9651], ["O", 0.2301, 0.9611, 0.6774], ["In", 0.0296, 0.6776, 0.9344]]}, "structure_after_r2scan": {"lattice_angstrom": [[9.228, 5.328, 0.0], [-9.228, 5.328, 0.0], [0.0, 0.0, 46.13]], "sites_fractional": [["Si", 0.0013, 0.4991, 0.5938], ["Si", 0.1652, 0.8306, 0.5932], ["Si", 0.0006, 0.0008, 0.5941], ["Si", 0.166, 0.3335, 0.5943], ["Si", 0.3356, 0.6719, 0.5932], ["Si", 0.3331, 0.1663, 0.5966], ["Si", 0.502, 0.5002, 0.593], ["Si", 0.6676, 0.8317, 0.5928], ["Si", 0.4981, 0.9982, 0.5965], ["Si", 0.6674, 0.3333, 0.5943], ["Si", 0.8346, 0.6695, 0.593], ["Si", 0.8299, 0.1615, 0.5941], ["C", 0.1665, 0.6654, 0.5799], ["C", 0.3335, 0.9993, 0.5818], ["C", 0.1679, 0.1667, 0.581], ["C", 0.3347, 0.5023, 0.5808], ["C", 0.5019, 0.8367, 0.5805], ["C", 0.5003, 0.3317, 0.581], ["C", 0.6675, 0.6655, 0.5793], ["C", 0.8342, 0.9996, 0.58], ["C", 0.6643, 0.1649, 0.5819], ["C", 0.834, 0.5003, 0.5809], ["C", 0.0009, 0.8346, 0.5803], ["C", 0.9966, 0.3304, 0.5806], ["Si", 0.1666, 0.6662, 0.5393], ["Si", 0.3337, 0.0001, 0.5402], ["Si", 0.1671, 0.1665, 0.54], ["Si", 0.3335, 0.5004, 0.5397], ["Si", 0.5002, 0.8345, 0.5396], ["Si", 0.4997, 0.3326, 0.5399], ["Si", 0.6668, 0.6662, 0.539], ["Si", 0.834, 0.0003, 0.5394], ["Si", 0.6657, 0.1659, 0.54], ["Si", 0.8331, 0.4998, 0.5396], ["Si", 0.0002, 0.8339, 0.5394], ["Si", 0.9991, 0.3324, 0.5397], ["C", 0.1667, 0.5, 0.526], ["C", 0.3333, 0.8333, 0.526], ["C", 0.1667, 1.0, 0.526], ["C", 0.3333, 0.3333, 0.526], ["C", 0.5, 0.6667, 0.526], ["C", 0.5, 0.1667, 0.526], ["C", 0.6667, 0.5, 0.526], ["C", 0.8333, 0.8333, 0.526], ["C", 0.6667, 1.0, 0.526], ["C", 0.8333, 0.3333, 0.526], ["C", 0.0, 0.6667, 0.526], ["C", 0.0, 0.1667, 0.526], ["Si", 0.1667, 0.5, 0.4849], ["Si", 0.3333, 0.8333, 0.4849], ["Si", 0.1667, 1.0, 0.4849], ["Si", 0.3333, 0.3333, 0.4849], ["Si", 0.5, 0.6667, 0.4849], ["Si", 0.5, 0.1667, 0.4849], ["Si", 0.6667, 0.5, 0.4849], ["Si", 0.8333, 0.8333, 0.4849], ["Si", 0.6667, 1.0, 0.4849], ["Si", 0.8333, 0.3333, 0.4849], ["Si", 0.0, 0.6667, 0.4849], ["Si", 0.0, 0.1667, 0.4849], ["C", 0.1667, 0.6667, 0.4712], ["C", 0.3333, 0.0, 0.4712], ["C", 0.1667, 0.1667, 0.4712], ["C", 0.3333, 0.5, 0.4712], ["C", 0.5, 0.8333, 0.4712], ["C", 0.5, 0.3333, 0.4712], ["C", 0.6667, 0.6667, 0.4712], ["C", 0.8333, 0.0, 0.4712], ["C", 0.6667, 0.1667, 0.4712], ["C", 0.8333, 0.5, 0.4712], ["C", 0.0, 0.8333, 0.4712], ["C", 0.0, 0.3333, 0.4712], ["Si", 0.1667, 0.6667, 0.4303], ["Si", 0.3333, 0.0, 0.4303], ["Si", 0.1667, 0.1667, 0.4303], ["Si", 0.3333, 0.5, 0.4303], ["Si", 0.5, 0.8333, 0.4303], ["Si", 0.5, 0.3333, 0.4303], ["Si", 0.6667, 0.6667, 0.4303], ["Si", 0.8333, 0.0, 0.4303], ["Si", 0.6667, 0.1667, 0.4303], ["Si", 0.8333, 0.5, 0.4303], ["Si", 0.0, 0.8333, 0.4303], ["Si", 0.0, 0.3333, 0.4303], ["C", 1.0, 0.5, 0.4168], ["C", 0.1667, 0.8333, 0.4168], ["C", 0.0, 0.0, 0.4168], ["C", 0.1667, 0.3333, 0.4168], ["C", 0.3333, 0.6667, 0.4168], ["C", 0.3333, 0.1667, 0.4168], ["C", 0.5, 0.5, 0.4168], ["C", 0.6667, 0.8333, 0.4168], ["C", 0.5, 1.0, 0.4168], ["C", 0.6667, 0.3333, 0.4168], ["C", 0.8333, 0.6667, 0.4168], ["C", 0.8333, 0.1667, 0.4168], ["Si", 1.0, 0.5, 0.3757], ["Si", 0.1667, 0.8333, 0.3757], ["Si", 0.0, 0.0, 0.3757], ["Si", 0.1667, 0.3333, 0.3757], ["Si", 0.3333, 0.6667, 0.3757], ["Si", 0.3333, 0.1667, 0.3757], ["Si", 0.5, 0.5, 0.3757], ["Si", 0.6667, 0.8333, 0.3757], ["Si", 0.5, 1.0, 0.3757], ["Si", 0.6667, 0.3333, 0.3757], ["Si", 0.8333, 0.6667, 0.3757], ["Si", 0.8333, 0.1667, 0.3757], ["C", 0.1667, 0.6667, 0.3621], ["C", 0.3333, 0.0, 0.3621], ["C", 0.1667, 0.1667, 0.3621], ["C", 0.3333, 0.5, 0.3621], ["C", 0.5, 0.8333, 0.3621], ["C", 0.5, 0.3333, 0.3621], ["C", 0.6667, 0.6667, 0.3621], ["C", 0.8333, 0.0, 0.3621], ["C", 0.6667, 0.1667, 0.3621], ["C", 0.8333, 0.5, 0.3621], ["C", 0.0, 0.8333, 0.3621], ["C", 0.0, 0.3333, 0.3621], ["H", 0.1667, 0.6667, 0.3389], ["H", 0.3333, 0.0, 0.3389], ["H", 0.1667, 0.1667, 0.3389], ["H", 0.3333, 0.5, 0.3389], ["H", 0.5, 0.8333, 0.3389], ["H", 0.5, 0.3333, 0.3389], ["H", 0.6667, 0.6667, 0.3389], ["H", 0.8333, 0.0, 0.3389], ["H", 0.6667, 0.1667, 0.3389], ["H", 0.8333, 0.5, 0.3389], ["H", 0.0, 0.8333, 0.3389], ["H", 0.0, 0.3333, 0.3389], ["Si", 0.9984, 0.4994, 0.9991], ["Si", 0.1678, 0.8328, 0.9978], ["Si", 0.9975, 0.0009, 0.0015], ["Si", 0.1638, 0.3313, 0.0003], ["Si", 0.335, 0.6693, 0.9999], ["Si", 0.3242, 0.1628, 0.0001], ["Si", 0.5016, 0.5011, 0.0002], ["Si", 0.6667, 0.8332, 0.0002], ["Si", 0.4997, 0.9995, 0.001], ["Si", 0.6642, 0.3355, 0.9997], ["Si", 0.835, 0.6666, 0.0009], ["Si", 0.8308, 0.169, 0.9992], ["C", 0.1666, 0.6673, 0.0127], ["C", 0.332, 0.9998, 0.0125], ["C", 0.1636, 0.1663, 0.015], ["C", 0.3329, 0.5002, 0.0123], ["C", 0.5007, 0.834, 0.0145], ["C", 0.495, 0.3305, 0.013], ["C", 0.6675, 0.6671, 0.0139], ["C", 0.8316, 0.0011, 0.0135], ["C", 0.6642, 0.1688, 0.0131], ["C", 0.8317, 0.4987, 0.0138], ["C", 0.0026, 0.8352, 0.0131], ["C", 0.9994, 0.3339, 0.0133], ["Si", 0.1666, 0.6669, 0.054], ["Si", 0.3327, 0.9996, 0.0542], ["Si", 0.166, 0.1666, 0.0552], ["Si", 0.3331, 0.5001, 0.0542], ["Si", 0.5004, 0.8334, 0.0549], ["Si", 0.4989, 0.3324, 0.0543], ["Si", 0.6668, 0.6668, 0.0546], ["Si", 0.8329, 0.0002, 0.0545], ["Si", 0.6663, 0.1674, 0.0543], ["Si", 0.8329, 0.4994, 0.0545], ["Si", 0.001, 0.8336, 0.0544], ["Si", 0.9998, 0.3334, 0.0542], ["C", 0.1667, 0.5, 0.0681], ["C", 0.3333, 0.8333, 0.0681], ["C", 0.1667, 1.0, 0.0681], ["C", 0.3333, 0.3333, 0.0681], ["C", 0.5, 0.6667, 0.0681], ["C", 0.5, 0.1667, 0.0681], ["C", 0.6667, 0.5, 0.0681], ["C", 0.8333, 0.8333, 0.0681], ["C", 0.6667, 1.0, 0.0681], ["C", 0.8333, 0.3333, 0.0681], ["C", 0.0, 0.6667, 0.0681], ["C", 0.0, 0.1667, 0.0681], ["Si", 0.1667, 0.5, 0.1092], ["Si", 0.3333, 0.8333, 0.1092], ["Si", 0.1667, 1.0, 0.1092], ["Si", 0.3333, 0.3333, 0.1092], ["Si", 0.5, 0.6667, 0.1092], ["Si", 0.5, 0.1667, 0.1092], ["Si", 0.6667, 0.5, 0.1092], ["Si", 0.8333, 0.8333, 0.1092], ["Si", 0.6667, 1.0, 0.1092], ["Si", 0.8333, 0.3333, 0.1092], ["Si", 0.0, 0.6667, 0.1092], ["Si", 0.0, 0.1667, 0.1092], ["C", 0.1667, 0.6667, 0.1228], ["C", 0.3333, 0.0, 0.1228], ["C", 0.1667, 0.1667, 0.1228], ["C", 0.3333, 0.5, 0.1228], ["C", 0.5, 0.8333, 0.1228], ["C", 0.5, 0.3333, 0.1228], ["C", 0.6667, 0.6667, 0.1228], ["C", 0.8333, 0.0, 0.1228], ["C", 0.6667, 0.1667, 0.1228], ["C", 0.8333, 0.5, 0.1228], ["C", 0.0, 0.8333, 0.1228], ["C", 0.0, 0.3333, 0.1228], ["Si", 0.1667, 0.6667, 0.1638], ["Si", 0.3333, 0.0, 0.1638], ["Si", 0.1667, 0.1667, 0.1638], ["Si", 0.3333, 0.5, 0.1638], ["Si", 0.5, 0.8333, 0.1638], ["Si", 0.5, 0.3333, 0.1638], ["Si", 0.6667, 0.6667, 0.1638], ["Si", 0.8333, 0.0, 0.1638], ["Si", 0.6667, 0.1667, 0.1638], ["Si", 0.8333, 0.5, 0.1638], ["Si", 0.0, 0.8333, 0.1638], ["Si", 0.0, 0.3333, 0.1638], ["C", 1.0, 0.5, 0.1773], ["C", 0.1667, 0.8333, 0.1773], ["C", 0.0, 0.0, 0.1773], ["C", 0.1667, 0.3333, 0.1773], ["C", 0.3333, 0.6667, 0.1773], ["C", 0.3333, 0.1667, 0.1773], ["C", 0.5, 0.5, 0.1773], ["C", 0.6667, 0.8333, 0.1773], ["C", 0.5, 1.0, 0.1773], ["C", 0.6667, 0.3333, 0.1773], ["C", 0.8333, 0.6667, 0.1773], ["C", 0.8333, 0.1667, 0.1773], ["Si", 1.0, 0.5, 0.2183], ["Si", 0.1667, 0.8333, 0.2183], ["Si", 0.0, 0.0, 0.2183], ["Si", 0.1667, 0.3333, 0.2183], ["Si", 0.3333, 0.6667, 0.2183], ["Si", 0.3333, 0.1667, 0.2183], ["Si", 0.5, 0.5, 0.2183], ["Si", 0.6667, 0.8333, 0.2183], ["Si", 0.5, 1.0, 0.2183], ["Si", 0.6667, 0.3333, 0.2183], ["Si", 0.8333, 0.6667, 0.2183], ["Si", 0.8333, 0.1667, 0.2183], ["C", 0.1667, 0.6667, 0.232], ["C", 0.3333, 0.0, 0.232], ["C", 0.1667, 0.1667, 0.232], ["C", 0.3333, 0.5, 0.232], ["C", 0.5, 0.8333, 0.232], ["C", 0.5, 0.3333, 0.232], ["C", 0.6667, 0.6667, 0.232], ["C", 0.8333, 0.0, 0.232], ["C", 0.6667, 0.1667, 0.232], ["C", 0.8333, 0.5, 0.232], ["C", 0.0, 0.8333, 0.232], ["C", 0.0, 0.3333, 0.232], ["H", 0.1667, 0.6667, 0.2552], ["H", 0.3333, 0.0, 0.2552], ["H", 0.1667, 0.1667, 0.2552], ["H", 0.3333, 0.5, 0.2552], ["H", 0.5, 0.8333, 0.2552], ["H", 0.5, 0.3333, 0.2552], ["H", 0.6667, 0.6667, 0.2552], ["H", 0.8333, 0.0, 0.2552], ["H", 0.6667, 0.1667, 0.2552], ["H", 0.8333, 0.5, 0.2552], ["H", 0.0, 0.8333, 0.2552], ["H", 0.0, 0.3333, 0.2552], ["O", 0.1058, 0.1395, 0.6856], ["N", 0.6547, 0.8306, 0.9627], ["O", 0.37, 0.3915, 0.6866], ["O", 0.0049, 0.5034, 0.6291], ["Si", 0.1631, 0.7335, 0.8652], ["O", 0.41, 0.2989, 0.7925], ["Si", 0.0053, 0.494, 0.6639], ["In", 0.6695, 0.8556, 0.6678], ["O", 0.7096, 0.4564, 0.7885], ["O", 0.1143, 0.5648, 0.8577], ["O", 0.6435, 0.2626, 0.8988], ["O", 0.6702, 0.8175, 0.627], ["O", 0.2501, 0.4959, 0.8961], ["O", 0.4753, 0.6373, 0.8415], ["Si", 0.4811, 0.2405, 0.8972], ["O", 0.2988, 0.1358, 0.724], ["In", 0.1584, 0.2108, 0.7292], ["Si", 0.5024, 0.5405, 0.7009], ["O", 0.891, 0.8376, 0.7994], ["O", 0.1734, 0.571, 0.677], ["O", 0.4472, 0.3032, 0.9258], ["O", 0.8582, 0.8752, 0.686], ["O", 0.1846, 0.7529, 0.8998], ["In", 0.8999, 0.0188, 0.7817], ["Si", 0.8435, 0.4666, 0.8084], ["O", 0.5147, 0.1093, 0.7448], ["O", 0.6906, 0.5358, 0.9187], ["Si", 0.9931, 0.1288, 0.893], ["In", 0.3102, 0.8227, 0.6588], ["Si", 0.5649, 0.693, 0.7547], ["O", 0.7247, 0.7767, 0.7381], ["O", 0.342, 0.6871, 0.629], ["O", 0.0991, 0.3631, 0.7312], ["In", 0.3137, 0.1695, 0.6752], ["O", 0.3413, 0.1655, 0.6315], ["O", 0.5179, 0.5001, 0.9647], ["In", 0.226, 0.9167, 0.7268], ["O", 0.1273, 0.1588, 0.916], ["O", 0.9398, 0.5958, 0.6754], ["In", 0.6771, 0.5083, 0.6532], ["Si", 0.9323, 0.8291, 0.8773], ["O", 0.8189, 0.1682, 0.9649], ["N", 0.4381, 0.5739, 0.7318], ["O", 0.6597, 0.0168, 0.6896], ["O", 0.1716, 0.8297, 0.9615], ["O", 0.8608, 0.3305, 0.7952], ["O", 0.9787, 0.792, 0.7253], ["O", 0.1605, 0.3058, 0.9648], ["In", 0.3529, 0.5636, 0.8043], ["N", 0.0007, 0.6199, 0.8008], ["O", 0.2154, 0.0734, 0.8223], ["O", 0.7448, 0.97, 0.8149], ["O", 0.1555, 0.8173, 0.6287], ["Si", 0.555, 0.429, 0.7779], ["O", 0.9796, 0.0, 0.8712], ["In", 0.3821, 0.0624, 0.8461], ["O", 0.4814, 0.8584, 0.9178], ["Si", 0.0872, 0.4491, 0.8848], ["Si", 0.8796, 0.8669, 0.7211], ["N", 0.9508, 0.4546, 0.9048], ["O", 0.6749, 0.3361, 0.6309], ["O", 0.3488, 0.8174, 0.7117], ["Si", 0.2475, 0.2242, 0.8058], ["O", 0.2833, 0.1431, 0.9645], ["O", 0.2525, 0.3541, 0.8262], ["O", 0.8472, 0.0819, 0.9105], ["In", 0.6764, 0.1077, 0.8001], ["O", 0.9063, 0.3265, 0.6746], ["Si", 0.5689, 0.257, 0.7263], ["O", 0.1258, 0.1828, 0.7806], ["O", 0.8136, 0.1415, 0.6302], ["N", 0.1636, 0.3391, 0.6305], ["N", 0.9497, 0.7971, 0.9119], ["O", 0.3654, 0.0675, 0.8928], ["O", 0.2299, 0.5971, 0.7751], ["O", 0.1932, 0.8317, 0.7693], ["O", 0.4909, 0.6622, 0.6788], ["O", 0.7514, 0.3456, 0.7273], ["O", 0.4983, 0.9966, 0.6336], ["In", 0.0773, 0.8412, 0.8107], ["O", 0.8423, 0.6709, 0.9658], ["In", 0.6933, 0.7539, 0.8244], ["Si", 0.586, 0.4283, 0.9437], ["O", 0.5386, 0.2262, 0.6906], ["In", 0.248, 0.5862, 0.7229], ["In", 0.6748, 0.1789, 0.6598], ["O", 0.7951, 0.4497, 0.8412], ["In", 0.3288, 0.5055, 0.6507], ["N", 0.6674, 0.5591, 0.6956], ["In", 0.3661, 0.4513, 0.8675], ["In", 0.0007, 0.1851, 0.6546], ["In", 0.3265, 0.9181, 0.9268], ["In", 0.5694, 0.9611, 0.7311], ["O", 0.7745, 0.7179, 0.8629], ["O", 0.5068, 0.5014, 0.6287], ["O", 0.2813, 0.8391, 0.8415], ["Si", 0.148, 0.16, 0.9508], ["O", 0.8382, 0.677, 0.6289], ["O", 0.541, 0.3767, 0.7438], ["O", 0.7719, 0.1009, 0.7595], ["O", 0.9964, 0.9984, 0.63], ["O", 0.0324, 0.5719, 0.7418], ["O", 0.9928, 0.4977, 0.9643], ["Si", 0.5068, 0.8326, 0.9506], ["In", 0.7825, 0.485, 0.8828], ["In", 0.8049, 0.8118, 0.9384], ["O", 0.5337, 0.8201, 0.7649], ["O", 0.3597, 0.6928, 0.9646], ["In", 0.0055, 0.8392, 0.656], ["O", 0.4568, 0.3172, 0.8686], ["N", 0.5581, 0.5935, 0.7848], ["In", 0.8468, 0.5673, 0.7169], ["O", 0.6549, 0.3464, 0.9634], ["O", 0.5543, 0.1609, 0.8218], ["O", 0.0396, 0.7858, 0.8578], ["O", 0.0327, 0.2777, 0.8747], ["O", 0.957, 0.0199, 0.7375], ["In", 0.9089, 0.3239, 0.7502], ["Si", 0.112, 0.6535, 0.7731], ["In", 0.8199, 0.2543, 0.9267], ["O", 0.0042, 0.0153, 0.965], ["O", 0.4942, 0.9768, 0.965], ["O", 0.2064, 0.9263, 0.68], ["In", 0.9977, 0.648, 0.9351]]}, "definitions": "The barrier for holes is the channel's valence edge less the insulator's, and that for electrons is the insulator's conduction edge less the channel's. By our own rule, the glass's valence edge passes over one filled level for every 20 anions, which in oxides usually puts it 0.2 to 0.7 eV under the highest, and with nitrogen can put it further. Its conduction edge passes over up to as many empty levels that are spread over fewer than ten atoms.", "notes_on_the_results": {"known_limit": "Against 12 measured cases on GaN and SiC, ten of this method's conduction edges were within about 0.8 eV, as often high as low. MgO's was about 3 eV too low, and that of an oxide of Al and Ti 1.5 eV too high. So a change in the barrier for electrons between insulators was no better than predicting none. "}, "run_times": ["r²SCAN and HSE06 on the channel's crystal (8 atoms): 8 s on 16 vCPUs (Intel Xeon).", "melt, quench and vibrations of the glass with PET-MAD, 6 runs (118 atoms): 2,722 to 3,165 s each on 4 vCPUs (AMD EPYC).", "r²SCAN relaxation of the glass in the DFT code, 6 runs (118 atoms): 154 to 590 s each on 16 vCPUs (AMD EPYC, Intel Xeon).", "levels of the glass in the DFT code, once with HSE06 and twice with dielectric-dependent PBE0, 6 runs (118 atoms): 252 to 727 s each on 16 vCPUs (AMD EPYC).", "melt and quench of the insulator on the channel with PET-MAD, 10 runs (292 atoms): 660 to 3,371 s each on 16 vCPUs (AMD EPYC, Intel Xeon).", "r²SCAN relaxation of the stack in the DFT code, 10 runs (388 atoms): 188 to 518 s each on 16 vCPUs (AMD EPYC, Intel Xeon)."]}